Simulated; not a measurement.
{"material": "amorphous SiO₂ on monolayer WS₂", "family": "amorphous insulators on monolayer channels", "design": {"channel": "WS2", "host": "Si", "guest": "Si", "share": 0.1, "nitrogen": 0}, "what": "one periodic stack of amorphous SiO₂ and monolayer WS₂, with two interfaces", "formula": "W12H8O88S24Si42", "method": "A stack is periodic, with one perfect trigonal prismatic sheet of 12 formula units between the two faces of a film of the insulator. The film was melted and quenched alone by the learned potential PET-MAD, with every mass set to 25 u, and four hydrogens on each face, which extra anions balance (two H₂O in an oxide). Restraints kept it within 21 Å, the anions apart, and each hydrogen on an anion near its face. That potential, with D3's dispersion, laid the sheet on the film and set the stack's height. Then r²SCAN+rVV10 relaxed its atoms for up to about eight steps at Γ, and r²SCAN at one other k-point lined up the sheet and the film's middle by the potentials at their atoms. The insulator's edges are medians over 6 cells of the glass alone, which PET-MAD quenched and r²SCAN relaxed. They are from PBE0 with 1/ε∞ of exact exchange, in one snapshot of PET-MAD's zero-point and 300 K vibrations. The sheet is cut from the 2H crystal, as r²SCAN+rVV10 relaxes that. Its edges are the free sheet's in HSE06, each moved as spin–orbit coupling moves r²SCAN's. The code is our DFT code, but for the crystal, the spin–orbit shifts and the glass's ε∞, which are VASP's.", "check_against_measurements": {"summary": "This method failed its check, against 20 barriers for holes by photoemission on MoS₂ and WS₂ of one or more layers. A change of insulator was 1.31 eV off (root mean square), where 0.5 was allowed and predicting no change gives 1.28. The values were 1.0 eV off, and the worst, one each of TiO₂ and ZnO, 2.5 eV. Three changes of channel on silica were 0.95 eV off, against 0.57. Six conduction edges by internal photoemission were from 0.4 eV too low to 1.4 eV too high. These figures are from before hydrogen was tethered to the anions in the melt. The channel's gap, which the barrier for electrons subtracts, is unchecked, as are the density, the permittivity and the bonds.", "properties": {}}, "caveats": ["The barriers rest on the dipoles of the film's faces, which the potential and the assumed amount of hydrogen set, and the standard errors leave that out. The potential feels no long-range field, and nothing keeps a film unpolarised. So a stack's barriers are for the film's middle, between faces whose own can differ by 2 eV. An insulator that is grown on a sheet may meet it quite differently, and its screening of the sheet's gap isn't included.", "A stack has a gap if r²SCAN gives it over 0.3 eV at its one k-point. The others are averaged in, and the mean is unsound if they are the majority.", "By our own rule, a cell is partly crystallised if its cations' strongest Bragg peak is over half a perfect crystal's. Glassy ones have 0.15 to 0.4 of it, and some lie between.", "The hybrid's gaps of these glasses can miss those of real films by about 2 eV either way. Silica's is 9.9 eV against a measured 8.9 (Afanas'ev and Stesmans, 2000).", "The quick quench leaves defects in some films, such as molecules of water, or silicon with under four anions."], "against_photoemission": "In this design's mean, the barrier for holes is 0.62 eV above one group's measured value. In this design's estimate for four sheets, against channels of more than one layer, the insulator's conduction edge over the channel's valence edge is 0.86 eV above one group's measured value, and the barrier for holes is 0.50 eV above one group's measured value.", "this_stack": {"electron_barrier_ev": 4.289, "hole_barrier_ev": 3.451, "r2scan_gap_at_one_k_point_ev": 0.005}, "mean_of_all_stacks": {"electron_barrier_ev": 3.15, "hole_barrier_ev": 4.59, "percent_with_a_gap": 81.25}, "partly_crystallised": false, "strongest_bragg_peak_of_the_cations": 0.227, "closest_pair_across_without_hydrogen": {"atoms": "S–O", "angstrom": 2.9}, "hydrogens_on_no_anion": 0, "quench_ps": 13.8, "structure_from_learned_potential": {"lattice_angstrom": [[10.97, 0.0, 0.0], [-5.485, 9.5, 0.0], [0.0, 0.0, 28.129]], "sites_fractional": [["W", 0.158, 0.6687, 0.0584], ["S", 0.824, 0.3354, 0.0023], ["S", 0.825, 0.3349, 0.1138], ["W", 0.3261, 0.0019, 0.0595], ["S", 0.9916, 0.6687, 0.003], ["S", 0.9911, 0.6685, 0.114], ["W", 0.1576, 0.1703, 0.0589], ["S", 0.8248, 0.8345, 0.0025], ["S", 0.824, 0.8364, 0.1138], ["W", 0.325, 0.5018, 0.0583], ["S", 0.9922, 0.1684, 0.0023], ["S", 0.9885, 0.1689, 0.1128], ["W", 0.491, 0.8344, 0.0584], ["S", 0.1588, 0.5029, 0.0025], ["S", 0.1577, 0.5014, 0.1134], ["W", 0.4911, 0.3348, 0.0587], ["S", 0.1581, 0.0013, 0.0056], ["S", 0.1573, 0.0027, 0.1141], ["W", 0.6584, 0.669, 0.0584], ["S", 0.3248, 0.3343, 0.003], ["S", 0.3246, 0.3358, 0.1141], ["W", 0.8249, 0.0016, 0.0577], ["S", 0.4918, 0.6686, 0.0028], ["S", 0.4919, 0.6691, 0.1139], ["W", 0.6583, 0.1697, 0.0581], ["S", 0.3248, 0.8361, 0.0033], ["S", 0.3253, 0.8345, 0.1143], ["W", 0.825, 0.5016, 0.0584], ["S", 0.49, 0.1677, 0.0035], ["S", 0.4928, 0.1695, 0.1145], ["W", 0.9894, 0.8336, 0.0589], ["S", 0.6576, 0.5013, 0.003], ["S", 0.6583, 0.5026, 0.114], ["W", 0.9907, 0.3354, 0.0576], ["S", 0.6574, 0.002, 0.0026], ["S", 0.6589, 0.0026, 0.1127], ["Si", 0.511, 0.3125, 0.4732], ["Si", 0.1369, 0.2144, 0.6116], ["Si", 0.5408, 0.2322, 0.8458], ["O", 0.963, 0.0484, 0.8774], ["Si", 0.7771, 0.4598, 0.6556], ["O", 0.1248, 0.5321, 0.305], ["O", 0.9732, 0.4308, 0.8443], ["O", 0.5081, 0.3354, 0.8121], ["O", 0.5979, 0.9389, 0.2819], ["O", 0.7366, 0.6236, 0.3933], ["O", 0.3803, 0.1519, 0.4733], ["Si", 0.9472, 0.2561, 0.5534], ["Si", 0.0918, 0.13, 0.512], ["Si", 0.3164, 0.7188, 0.6036], ["O", 0.4987, 0.0794, 0.8215], ["O", 0.3397, 0.8706, 0.7621], ["O", 0.8636, 0.0994, 0.239], ["O", 0.1247, 0.7232, 0.8183], ["O", 0.9263, 0.0296, 0.3443], ["O", 0.107, 0.9937, 0.4999], ["O", 0.9836, 0.8231, 0.7705], ["O", 0.9413, 0.1227, 0.5239], ["O", 0.2177, 0.707, 0.6475], ["Si", 0.1446, 0.2695, 0.414], ["Si", 0.3883, 0.5142, 0.4502], ["O", 0.4638, 0.6747, 0.2514], ["Si", 0.1209, 0.7233, 0.4362], ["O", 0.1555, 0.7789, 0.3069], ["O", 0.7875, 0.3452, 0.7693], ["O", 0.4688, 0.2109, 0.8969], ["O", 0.7582, 0.414, 0.3497], ["O", 0.0622, 0.3629, 0.2272], ["O", 0.9855, 0.0588, 0.7447], ["O", 0.6151, 0.332, 0.5175], ["O", 0.8032, 0.2628, 0.5557], ["Si", 0.7307, 0.231, 0.7262], ["O", 0.3742, 0.7482, 0.3275], ["O", 0.5467, 0.6135, 0.8153], ["Si", 0.18, 0.5562, 0.5115], ["O", 0.6062, 0.3446, 0.4257], ["Si", 0.5954, 0.6278, 0.3754], ["O", 0.9912, 0.8251, 0.8641], ["Si", 0.6606, 0.4529, 0.3815], ["Si", 0.8204, 0.0133, 0.8486], ["O", 0.3819, 0.6204, 0.6171], ["O", 0.8688, 0.406, 0.2683], ["Si", 0.5388, 0.0555, 0.2664], ["Si", 0.2335, 0.4599, 0.7561], ["Si", 0.9817, 0.7339, 0.8172], ["O", 0.0601, 0.8192, 0.662], ["Si", 0.6742, 0.2949, 0.5645], ["O", 0.6667, 0.7363, 0.7364], ["O", 0.7012, 0.0034, 0.8845], ["O", 0.1767, 0.6778, 0.389], ["O", 0.0984, 0.6646, 0.7288], ["O", 0.156, 0.0155, 0.3065], ["Si", 0.0917, 0.1054, 0.3302], ["O", 0.9469, 0.5406, 0.6535], ["O", 0.1887, 0.2001, 0.5592], ["O", 0.2253, 0.6637, 0.5561], ["Si", 0.3553, 0.5031, 0.6563], ["O", 0.1011, 0.6012, 0.4738], ["O", 0.3067, 0.9805, 0.5455], ["O", 0.7206, 0.4262, 0.6015], ["Si", 0.6313, 0.7696, 0.7901], ["O", 0.0794, 0.6046, 0.2175], ["O", 0.5077, 0.5354, 0.6734], ["Si", 0.0735, 0.9965, 0.8643], ["O", 0.0971, 0.0723, 0.6414], ["O", 0.2519, 0.5976, 0.7847], ["O", 0.2691, 0.3448, 0.6369], ["Si", 0.5014, 0.464, 0.786], ["O", 0.9903, 0.7441, 0.4274], ["O", 0.6148, 0.0732, 0.2147], ["Si", 0.7748, 0.3111, 0.313], ["O", 0.5487, 0.1555, 0.5889], ["O", 0.3242, 0.5661, 0.4923], ["O", 0.985, 0.2326, 0.4052], ["O", 0.708, 0.3204, 0.857], ["O", 0.1258, 0.8885, 0.2259], ["O", 0.7438, 0.562, 0.6887], ["O", 0.1074, 0.1554, 0.2006], ["O", 0.8571, 0.1317, 0.8081], ["O", 0.0771, 0.3313, 0.7631], ["Si", 0.8561, 0.1171, 0.3711], ["O", 0.6704, 0.8541, 0.1981], ["Si", 0.4994, 0.9782, 0.779], ["O", 0.7076, 0.0189, 0.3934], ["O", 0.2672, 0.5107, 0.7016], ["O", 0.6089, 0.7349, 0.3335], ["Si", 0.7029, 0.9884, 0.2261], ["O", 0.2453, 0.8761, 0.458], ["Si", 0.2586, 0.9994, 0.4927], ["O", 0.3149, 0.0261, 0.6378], ["Si", 0.4008, 0.0132, 0.5924], ["O", 0.0697, 0.3996, 0.53], ["O", 0.5109, 0.6434, 0.42], ["O", 0.1491, 0.0571, 0.8131], ["Si", 0.035, 0.4761, 0.2562], ["O", 0.8456, 0.1821, 0.717], ["O", 0.8486, 0.576, 0.8167], ["O", 0.5843, 0.0875, 0.7367], ["O", 0.4536, 0.4234, 0.4742], ["Si", 0.0804, 0.9922, 0.7612], ["O", 0.264, 0.433, 0.4108], ["O", 0.1079, 0.2195, 0.2902], ["Si", 0.0336, 0.2067, 0.24], ["O", 0.1965, 0.027, 0.7205], ["Si", 0.2062, 0.6811, 0.3337], ["O", 0.0038, 0.2413, 0.6064], ["O", 0.5591, 0.8701, 0.7898], ["O", 0.1851, 0.1827, 0.3764], ["O", 0.1609, 0.233, 0.468], ["O", 0.4321, 0.8842, 0.5998], ["O", 0.6145, 0.1982, 0.2958], ["Si", 0.6203, 0.5756, 0.7158], ["O", 0.7121, 0.3068, 0.6806], ["Si", 0.1694, 0.9881, 0.6637], ["O", 0.1987, 0.0608, 0.903], ["Si", 0.2092, 0.7158, 0.772], ["O", 0.3343, 0.4035, 0.7756], ["O", 0.3732, 0.993, 0.268], ["Si", 0.833, 0.419, 0.8212], ["O", 0.8473, 0.2249, 0.3315], ["Si", 0.5082, 0.7642, 0.2998], ["Si", 0.0782, 0.6836, 0.6726], ["Si", 0.9441, 0.1761, 0.7582], ["O", 0.527, 0.461, 0.3563], ["Si", 0.2029, 0.92, 0.2778], ["O", 0.7705, 0.8639, 0.8221], ["H", 0.1054, 0.0677, 0.2069], ["H", 0.111, 0.585, 0.1879], ["H", 0.5358, 0.7207, 0.2259], ["H", 0.0987, 0.7949, 0.2143], ["H", 0.0627, 0.5131, 0.8378], ["H", 0.3661, 0.1549, 0.8987], ["H", 0.7246, 0.0379, 0.9165], ["H", 0.175, 0.0314, 0.936]]}, "structure_after_r2scan": {"lattice_angstrom": [[10.97, 0.0, 0.0], [-5.485, 9.5, 0.0], [0.0, 0.0, 28.129]], "sites_fractional": [["W", 0.1078, 0.6558, 0.0569], ["S", 0.7742, 0.3213, 0.0009], ["S", 0.775, 0.3213, 0.1127], ["W", 0.2755, 0.9874, 0.058], ["S", 0.9412, 0.6547, 0.0011], ["S", 0.9407, 0.6545, 0.1128], ["W", 0.1075, 0.157, 0.0575], ["S", 0.7748, 0.8207, 0.0006], ["S", 0.7749, 0.8216, 0.1126], ["W", 0.2761, 0.4882, 0.0568], ["S", 0.9418, 0.1556, 0.0009], ["S", 0.9394, 0.1553, 0.1122], ["W", 0.4426, 0.8219, 0.057], ["S", 0.1092, 0.4894, 0.0012], ["S", 0.109, 0.4886, 0.1121], ["W", 0.4422, 0.3222, 0.0575], ["S", 0.1081, 0.9887, 0.0035], ["S", 0.1073, 0.9885, 0.1127], ["W", 0.6082, 0.6558, 0.057], ["S", 0.2753, 0.3213, 0.0014], ["S", 0.2752, 0.3226, 0.113], ["W", 0.7747, 0.9869, 0.0564], ["S", 0.4421, 0.6553, 0.001], ["S", 0.4423, 0.6555, 0.1129], ["W", 0.6075, 0.1554, 0.0569], ["S", 0.2752, 0.8224, 0.0015], ["S", 0.2755, 0.8206, 0.1133], ["W", 0.7746, 0.4872, 0.0569], ["S", 0.4403, 0.1545, 0.0022], ["S", 0.4423, 0.1554, 0.1135], ["W", 0.9407, 0.8208, 0.0571], ["S", 0.6079, 0.4879, 0.0014], ["S", 0.6091, 0.4892, 0.1128], ["W", 0.9417, 0.3224, 0.0566], ["S", 0.6081, 0.9886, 0.0009], ["S", 0.6093, 0.9886, 0.1118], ["Si", 0.5265, 0.3187, 0.4739], ["Si", 0.1539, 0.2154, 0.6116], ["Si", 0.5611, 0.2287, 0.8429], ["O", 0.9905, 0.05, 0.8749], ["Si", 0.7992, 0.4587, 0.6547], ["O", 0.122, 0.5345, 0.3043], ["O", 0.993, 0.4257, 0.8424], ["O", 0.5325, 0.3349, 0.8095], ["O", 0.5939, 0.9462, 0.2854], ["O", 0.7502, 0.6409, 0.3943], ["O", 0.3958, 0.1581, 0.4716], ["Si", 0.9615, 0.2559, 0.5537], ["Si", 0.1067, 0.133, 0.5117], ["Si", 0.3325, 0.7207, 0.6053], ["O", 0.5184, 0.0751, 0.8193], ["O", 0.3585, 0.8667, 0.7599], ["O", 0.8588, 0.1058, 0.2444], ["O", 0.1461, 0.7226, 0.8183], ["O", 0.9346, 0.0471, 0.3476], ["O", 0.1228, 0.9979, 0.4986], ["O", 0.004, 0.8203, 0.7698], ["O", 0.9558, 0.1236, 0.5236], ["O", 0.2428, 0.7154, 0.651], ["Si", 0.1605, 0.285, 0.4155], ["Si", 0.4049, 0.5238, 0.4552], ["O", 0.4691, 0.6821, 0.2555], ["Si", 0.1288, 0.7241, 0.4386], ["O", 0.1541, 0.7827, 0.307], ["O", 0.8086, 0.3428, 0.7668], ["O", 0.49, 0.2074, 0.8942], ["O", 0.7681, 0.4342, 0.3491], ["O", 0.0586, 0.3664, 0.2268], ["O", 0.0073, 0.0568, 0.7465], ["O", 0.6311, 0.3342, 0.5173], ["O", 0.8171, 0.2614, 0.5555], ["Si", 0.7523, 0.2272, 0.7242], ["O", 0.3702, 0.7504, 0.3304], ["O", 0.5678, 0.6116, 0.814], ["Si", 0.1934, 0.5591, 0.515], ["O", 0.6222, 0.3588, 0.4262], ["Si", 0.6057, 0.6437, 0.3795], ["O", 0.0085, 0.8208, 0.8631], ["Si", 0.6721, 0.4698, 0.3829], ["Si", 0.8444, 0.0145, 0.8484], ["O", 0.3985, 0.6212, 0.6167], ["O", 0.865, 0.4069, 0.2682], ["Si", 0.5377, 0.0656, 0.2708], ["Si", 0.253, 0.4585, 0.7555], ["Si", 0.0016, 0.7304, 0.8163], ["O", 0.0755, 0.8179, 0.6623], ["Si", 0.6897, 0.2958, 0.5643], ["O", 0.6925, 0.7361, 0.7362], ["O", 0.731, 0.0068, 0.8868], ["O", 0.1625, 0.672, 0.3885], ["O", 0.1124, 0.6596, 0.7295], ["O", 0.1538, 0.019, 0.3097], ["Si", 0.098, 0.1186, 0.3309], ["O", 0.969, 0.5417, 0.6522], ["O", 0.2043, 0.202, 0.5587], ["O", 0.229, 0.6608, 0.5605], ["Si", 0.3748, 0.5044, 0.6559], ["O", 0.1219, 0.6079, 0.4756], ["O", 0.3247, 0.9821, 0.5428], ["O", 0.7394, 0.4277, 0.601], ["Si", 0.6528, 0.7686, 0.7894], ["O", 0.0727, 0.6096, 0.2183], ["O", 0.5279, 0.5375, 0.6727], ["Si", 0.0969, 0.9922, 0.8634], ["O", 0.1134, 0.0728, 0.6411], ["O", 0.2707, 0.595, 0.7847], ["O", 0.2876, 0.3459, 0.6363], ["Si", 0.5213, 0.4624, 0.7845], ["O", 0.9936, 0.7427, 0.4368], ["O", 0.6156, 0.0883, 0.2194], ["Si", 0.7772, 0.3215, 0.3152], ["O", 0.5627, 0.1572, 0.5881], ["O", 0.3411, 0.5725, 0.498], ["O", 0.0024, 0.2543, 0.4072], ["O", 0.7286, 0.313, 0.8546], ["O", 0.1272, 0.8995, 0.2275], ["O", 0.7627, 0.5565, 0.6888], ["O", 0.0907, 0.1525, 0.1988], ["O", 0.8771, 0.1322, 0.808], ["O", 0.0967, 0.3299, 0.7622], ["Si", 0.8707, 0.1381, 0.3747], ["O", 0.6625, 0.8659, 0.2001], ["Si", 0.5188, 0.9746, 0.7764], ["O", 0.7247, 0.0396, 0.3996], ["O", 0.2877, 0.5122, 0.7012], ["O", 0.6119, 0.7501, 0.3385], ["Si", 0.6987, 0.9986, 0.2296], ["O", 0.2551, 0.8817, 0.455], ["Si", 0.2748, 0.0054, 0.4913], ["O", 0.3282, 0.0247, 0.6354], ["Si", 0.416, 0.0133, 0.5906], ["O", 0.082, 0.3994, 0.5296], ["O", 0.528, 0.657, 0.4263], ["O", 0.1768, 0.0514, 0.8127], ["Si", 0.0309, 0.4793, 0.2555], ["O", 0.8658, 0.1758, 0.7162], ["O", 0.869, 0.5719, 0.8154], ["O", 0.6039, 0.0853, 0.7343], ["O", 0.4677, 0.4285, 0.4769], ["Si", 0.1031, 0.9895, 0.761], ["O", 0.2813, 0.4484, 0.415], ["O", 0.1114, 0.2255, 0.2888], ["Si", 0.0286, 0.2099, 0.2401], ["O", 0.2176, 0.027, 0.7195], ["Si", 0.201, 0.6822, 0.3336], ["O", 0.0205, 0.2422, 0.6063], ["O", 0.5793, 0.8673, 0.7872], ["O", 0.198, 0.2028, 0.3751], ["O", 0.1754, 0.2373, 0.4678], ["O", 0.4481, 0.8848, 0.5979], ["O", 0.6147, 0.205, 0.3019], ["Si", 0.6415, 0.5757, 0.7149], ["O", 0.7372, 0.3038, 0.678], ["Si", 0.1852, 0.9869, 0.663], ["O", 0.2197, 0.0505, 0.9032], ["Si", 0.2278, 0.7131, 0.7715], ["O", 0.354, 0.4015, 0.7745], ["O", 0.3725, 0.003, 0.2716], ["Si", 0.8538, 0.4151, 0.819], ["O", 0.8528, 0.2404, 0.3357], ["Si", 0.5078, 0.7718, 0.3036], ["Si", 0.0969, 0.6843, 0.6734], ["Si", 0.9646, 0.1739, 0.7581], ["O", 0.5359, 0.4773, 0.3601], ["Si", 0.2016, 0.9267, 0.2796], ["O", 0.7876, 0.8622, 0.8234], ["H", 0.0948, 0.0681, 0.206], ["H", 0.1204, 0.6027, 0.1905], ["H", 0.538, 0.7333, 0.2294], ["H", 0.0915, 0.8038, 0.2163], ["H", 0.084, 0.5059, 0.8361], ["H", 0.3881, 0.1469, 0.8971], ["H", 0.7356, 0.0937, 0.8962], ["H", 0.1864, 0.0323, 0.9359]]}, "definitions": "The barrier for holes is the channel's valence edge less the insulator's, and that for electrons is the insulator's conduction edge less the channel's. By our own rule, the glass's valence edge passes over one filled level for every 20 anions, which in oxides usually puts it 0.2 to 0.7 eV under the highest, and with nitrogen can put it further. Its conduction edge passes over up to as many empty levels that are spread over fewer than ten atoms.", "run_times": ["r²SCAN and HSE06 on the channel in our DFT code, 2 runs (3 to 12 atoms): 22 to 28 s each on 16 vCPUs (AMD EPYC, Intel Xeon).", "melt, quench and vibrations of the glass with PET-MAD, 6 runs (117 atoms): 2,438 to 2,602 s each on 4 vCPUs (AMD EPYC).", "r²SCAN relaxation of the glass in our DFT code, 6 runs (117 atoms): 114 to 294 s each on 16 vCPUs (AMD EPYC, Intel Xeon).", "levels of the glass in our DFT code, once with HSE06 and twice with dielectric-dependent PBE0, 6 runs (117 atoms): 205 to 374 s each on 16 vCPUs (AMD EPYC, Intel Xeon).", "melt and quench of the film with PET-MAD, 16 runs (138 atoms): 1,742 to 2,291 s each on 4 vCPUs (AMD EPYC).", "relaxation of the sheet on the film with PET-MAD and D3, 16 runs (174 atoms): 296 to 808 s each on 4 vCPUs (AMD EPYC, Intel Xeon).", "r²SCAN+rVV10 relaxation of the stack in our DFT code, 16 runs (174 atoms): 62 to 359 s each on 16 vCPUs (AMD EPYC, Intel Xeon)."]}